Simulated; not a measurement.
{"formula": "SrCa3GeSi3", "space_group": "Pmm2", "property": "orbital make-up of the electronic states", "method": {"name": "r²SCAN, with Löwdin's projections of the states", "program": "our DFT code", "known_error": "In our tests on 61 crystals, our DFT code and VASP agreed within 0.05 eV on a centre and 1 point on a share nine times in ten, but another choice of orbitals often changes a share by 10 to 60% of itself, and typically moves a centre by 0.1 eV, or by 0.3 for an early metal's d and 0.7 for a metal's p."}, "notes": ["Our DFT code projects the states on free atoms' orbitals, made orthogonal by Löwdin's method, and our own script averages over energy, so counts and shares are approximate.", "A shell's centre is the mean energy of the middle 80% of its filled states, over all its element's atoms, and its marks are the means around their 10% and 90% points. Its count includes its share of the bonds, so a formally empty shell has one too.", "Energies are from the Fermi level, and states are counted down to −17 eV. A shell may have gaps between its marks, so its centre is a mean and needn't be a level. Weight in a distant band can pull a mark far out, and the centre too.", "Densities of states are of both spins, and are converged to about 5%, except beside narrow peaks and in dips. Those at the Fermi level are averaged over about 0.1 eV, so beside a steep edge they take in its tail.", "The rest of the states lies in shells that aren't named, such as most elements' outer s, or in no orbital, as between the atoms. Most metals' empty p shells aren't projected on, so their neighbours' counts and shares take in part of that weight.", "The empty d shells of Sr and Ca are projected on for the shares, and not for the counts.", "The d shells of Sr and Ca are wide enough to take in part of the neighbours' states, so their weight at the Fermi level can be too high."], "structure": {"cell": {"a": 3.964, "b": 4.612, "c": 10.931}, "sites": [["Sr", "1a", 0, 0, 0], ["Ca", "1b", 0, 0.5, 0.4981], ["Ca", "1c", 0.5, 0, 0.7168], ["Ca", "1d", 0.5, 0.5, 0.2303], ["Ge", "1d", 0.5, 0.5, 0.9206], ["Si", "1a", 0, 0, 0.2964], ["Si", "1b", 0, 0.5, 0.7803], ["Si", "1c", 0.5, 0, 0.4304]], "relaxed_in": "r²SCAN", "starting_structure": "a calculated one, made by putting other elements into a structure from the Materials Project or the Crystallography Open Database and relaxing it with the learned potential PET-OMat"}, "values": {"filled_shells": {"Ge 4s": {"electrons_per_atom": 1.5, "centre_eV": -8.74, "lower_mark_eV": -10.6, "upper_mark_eV": -4.9}, "Ge 4p": {"electrons_per_atom": 3.6, "centre_eV": -2.67, "lower_mark_eV": -6.0, "upper_mark_eV": -1.0}, "Si 3p": {"electrons_per_atom": 3.6, "centre_eV": -2.74, "lower_mark_eV": -6.2, "upper_mark_eV": -1.1}}, "states_at_the_fermi_level_per_eV_per_atom": 0.35, "mean_states_per_eV_per_atom_in_ranges_from_the_fermi_level": {"−1.5 to 0 eV": 0.3, "−0.3 to 0 eV": 0.28, "0 to 0.3 eV": 0.44, "0 to 1.5 eV": 0.54}, "shares_at_the_fermi_level_percent": {"Ca 3d": 41, "Si 3p": 20, "Sr 4d": 17, "Ge 4p": 6, "Ge 4s": 1, "the rest": 15}, "states_at_the_fermi_level_per_eV_per_atom_of_its_element": {"Sr 4d": 0.47, "Ca 3d": 0.38, "Ge 4s": 0.028, "Ge 4p": 0.17, "Si 3p": 0.19}}, "ground_state": {"method": "r²SCAN", "program": "our DFT code", "energy_above_hull_meV_per_atom": 19, "magnetic_order": "none"}, "notes_on_the_results": {"notes": ["Within 1.5 eV of the Fermi level the density of states, per eV and atom and averaged over about 0.1 eV, is highest (0.62) at +0.45 eV. Within 1.5 eV of the Fermi level it is lowest (0.17) at −0.45 eV."]}, "run_times": {"this_property": ["Our DFT code, r²SCAN single point with density of states, 2 runs (8 atoms, 288 k-points, 1,428-point k-mesh for the density of states): 31 to 37 s each on 16 vCPUs (AMD EPYC).", "Of these, the runs added for the analysis of the shells (methods run: r²SCAN) used 9.9 vCPU-minutes.", "Of these, the runs added for the analysis of the Fermi level (methods run: r²SCAN) used 8.3 vCPU-minutes.", "A calculation may also rest on runs that weren't added for it."]}}